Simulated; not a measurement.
{"formula": "Bi2Sn3S6", "space_group": "C2/m", "property": "relaxed structure and formation energy", "method": {"name": "r²SCAN+rVV10", "program": "dft", "known_error": "On compounds with a large volume per atom in our tests, it missed measured formation enthalpies by 0.06 eV per atom and volumes by 1.7% on average. Its competing phases and elements may have used any of our builds. Put on one zero, their energies agreed within 0.13 meV per atom in nine of ten, but about one magnetic run in fifty ended in another state."}, "notes": ["A learned potential took the relaxation's first steps, and DFT finished it. No distortion of lower symmetry was looked for, except any that an order of spins or orbitals brings, so the crystal may be unstable against one.", "The values with spin–orbit coupling rest on a further run, with no atom moved. All the others leave it out. In our tests on four compounds of Pb, formation energies lay 0.12 eV per atom below measured enthalpies on average without the coupling, and 0.03 below with it.", "The hull is built from a list of measured and predicted phases of these elements, in the same method. Most of those were relaxed by a learned potential and then loosely by DFT, which in a few left the potential's cell as it was.", "Without spin–orbit coupling, which lowers free atoms of Tl, Pb, Bi and Po, the cohesive energy is too high.", "A label such as Bi1 counts that element's sites, in the structure's order.", "The formation energy is relative to rhombohedral Bi, grey Sn and orthorhombic S₈.", "Our list of phases has no other structure of this formula, so none was compared.", "Its two gaps alone don't show whether spin–orbit coupling has inverted the bands.", "Without spin–orbit coupling, the gap in r²SCAN+rVV10 of a compound of Pb, Bi or Po can be far wider than the real one, as it is in PbTe and Bi₂Te₃.", "With spin–orbit coupling a gap in r²SCAN+rVV10 is usually too narrow, unless the bands are inverted, so it needn't be nearer the real one than the gap without."], "caution": "Some of these results are doubtful; see the notes after them.", "structure": {"cell": {"a": 13.348, "b": 4.039, "c": 20.783, "beta": 91.71}, "sites": [["Bi", "4i", 0.0964, 0, 0.132], ["Bi", "4i", 0.3565, 0, 0.4507], ["Sn", "4i", 0.0732, 0, 0.3689], ["Sn", "4i", 0.1894, 0, 0.7622], ["Sn", "4i", 0.3648, 0, 0.0487], ["S", "2a", 0, 0, 0], ["S", "2c", 0, 0, 0.5], ["S", "4i", 0.1753, 0, 0.2512], ["S", "4i", 0.252, 0, 0.8892], ["S", "4i", 0.271, 0, 0.5854], ["S", "4i", 0.4451, 0, 0.337], ["S", "4i", 0.4633, 0, 0.1592]], "relaxed_in": "r²SCAN+rVV10", "before_relaxation": {"source": "a guess, made by putting other elements into another crystal's structure, and relaxing or resizing it with learned potentials", "space_group": "C2/m", "cell": {"a": 13.561, "b": 4.062, "c": 20.967, "beta": 91.77}, "sites": [["Bi", "4i", 0.0972, 0, 0.1305], ["Bi", "4i", 0.3581, 0, 0.4512], ["Sn", "4i", 0.0751, 0, 0.3707], ["Sn", "4i", 0.1958, 0, 0.7625], ["Sn", "4i", 0.3661, 0, 0.0496], ["S", "2a", 0, 0, 0], ["S", "2c", 0, 0, 0.5], ["S", "4i", 0.1723, 0, 0.25], ["S", "4i", 0.2507, 0, 0.8876], ["S", "4i", 0.2657, 0, 0.5843], ["S", "4i", 0.4507, 0, 0.3397], ["S", "4i", 0.4664, 0, 0.1567]]}}, "values": {"formation_energy_eV_per_atom": -0.448, "energy_above_hull_meV_per_atom": 43, "cohesive_energy_eV_per_atom": 3.53, "band_gap_eV": 0.23, "gap_is_direct": true, "least_direct_gap_eV": 0.23, "density_g_per_cm3": 5.73, "volume_Å3_per_atom": 25.45, "magnetic_order": "none", "formation_energy_with_spin_orbit_eV_per_atom": -0.387, "band_gap_with_spin_orbit_eV": 0.06, "least_direct_gap_with_spin_orbit_eV": 0.06, "dimensions_of_bonding": 3, "is_polar": false, "nearest_neighbours_Å": {"Sn–S": 2.61, "Bi–S": 2.66}, "neighbours": {"Bi1 and Bi2": "6 S at 2.66 to 3.05 Å [BiS₆ octahedron, uneven bonds, angles 83 to 98°]", "Sn1": "6 S at 2.72 to 3.03 Å [SnS₆ octahedron, uneven bonds, angles 84 to 96°]", "Sn2": "7 S (3 at 2.73 to 2.75 and 4 at 3.33 to 3.37 Å) [SnS₃ trigonal pyramid; 1 more S at 3.86 Å]", "Sn3": "5 S (1 at 2.61, 2 at 2.88 and 2 at 2.91 Å)", "S1": "4 Sn at 2.91 Å and 2 Bi at 3.00 Å", "S2": "2 Sn at 2.92 Å and 4 Bi at 2.95 Å", "S3": "1 Bi at 2.66 Å and 3 Sn (2 at 2.73 and 1 at 2.84 Å)", "S4": "3 Sn (1 at 2.75 and 2 at 2.88 Å) and 2 Bi at 2.90 Å", "S5": "3 Bi (2 at 2.73 and 1 at 3.05 Å) and 2 Sn at 3.03 Å", "S6": "1 Bi at 2.67 Å and 2 Sn at 2.72 Å", "S7": "3 Sn (1 at 2.61 and 2 at 3.33 Å) and 2 Bi at 2.76 Å"}, "shortest_distances_of_other_pairs_Å": {"Bi–Sn": 3.95}, "lowest_mixture_of_other_formulas": [{"formula": "SnS", "space_group": "Pnma", "share_of_atoms": 0.545, "formation_energy_eV_per_atom": -0.522, "structure_is_from": "the Materials Project"}, {"formula": "Bi2S3", "space_group": "Pnma", "share_of_atoms": 0.455, "formation_energy_eV_per_atom": -0.454, "structure_is_from": "the Materials Project"}], "energy_above_that_mixture_meV_per_atom": 43}, "notes_on_the_results": {"notes": ["With a gap as narrow as this crystal's, r²SCAN+rVV10 can put the wrong valley lowest, as it does in Ge.", "Through its 6 S, Bi1 shares edges with 2 Bi and 6 Sn, and corners with 1 Bi (Bi–S–Bi 180°) and 7 Sn. Through its 6 S, Bi2 shares edges with 5 Bi and 5 Sn, and corners with 2 Bi (Bi–S–Bi 180°) and 4 Sn. Through its 6 S, Sn1 shares edges with 5 Bi and 3 Sn, and corners with 3 Bi and 5 Sn (Sn–S–Sn 115 to 180°). Through its 7 S, Sn2 shares faces with 2 Sn, edges with 3 Bi and 3 Sn, and corners with 4 Bi and 4 Sn. Through its 5 S, Sn3 shares edges with 3 Bi and 5 Sn, and corners with 4 Bi and 2 Sn (Sn–S–Sn 180°).", "The relaxed crystal is itself among the listed phases, one built by analogy with a form of Pb₃Bi₂S₆.", "No moments survive from a start with parallel spins.", "The band gap is direct, at the zone-boundary point k = (1, 0, 0). Here k is in the reciprocal axes of the conventional cell."]}, "run_times": {"relaxation_and_ground_state": ["The learned potential PET-MAD, first guess at the structure, which DFT may not use (22 atoms): 14 s on 4 vCPUs (AMD EPYC).", "r²SCAN+rVV10 single point, 2 runs (22 atoms, 24 k-points, spin-polarised): 12 s (light settings) and 13 s on 16 vCPUs (AMD EPYC).", "r²SCAN+rVV10 single point, 2 runs (22 atoms, 24 k-points): 12 s (light settings) and 15 s on 4 vCPUs (AMD EPYC).", "r²SCAN+rVV10 relaxation, 2 runs (22 atoms): 19 s (80 k-points, 2 steps) and 31 s (40 k-points, 11 steps) on 16 vCPUs (AMD EPYC).", "r²SCAN+rVV10 single point with band energies, 3 runs (22 atoms, 48 k-points): from 11 s (bands at 20 k-points) to 28 s (bands at 77 k-points) on 16 vCPUs (AMD EPYC), summing to 51 s.", "r²SCAN+rVV10+SOC single point with band energies, 2 runs (22 atoms, 24 k-points): 23 s (bands at 8 k-points) and 31 s (with a search for the band edges over many further k-points) on 16 vCPUs (AMD EPYC).", "Together these used 51 vCPU-minutes."]}}